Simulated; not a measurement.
{"formula": "(NH4)4(HTeOF3)(HTeSO5F3)(SO4)", "space_group": "P1", "property": "relaxed structure and formation energy", "method": {"name": "r²SCAN+rVV10", "program": "dft", "known_error": "On molecular and organic crystals with hydrogen in our tests, none with a Hubbard U, it put 14 formation energies 0.1 eV per atom below their measured enthalpies, and made volumes 5% too small, on average. Its competing phases and elements may have used any of our builds. Put on one zero, their energies agreed within 0.13 meV per atom in nine of ten, but about one magnetic run in fifty ended in another state."}, "notes": ["The values with spin–orbit coupling rest on a further run, with no atom moved. All the others leave it out.", "The hull is built from a list of measured and predicted phases of these elements, in the same method. Most of those were relaxed by a learned potential and then loosely by DFT, which in a few left the potential's cell as it was.", "The formation energy leaves out zero-point energy, which matters with so much hydrogen, and in our tests those of compounds rich in N–H bonds lay 0.06 to 0.19 eV per atom below their measured enthalpies.", "The cohesive energy is relative to free atoms, and not to free molecules.", "A label such as N1 counts that element's sites, in the structure's order.", "Our list of phases has no other structure of this formula, so none was compared.", "In a crystal of molecules, the gap in r²SCAN+rVV10 was typically 35 to 45% narrower than by G₀W₀ in our tests.", "With spin–orbit coupling a gap in r²SCAN+rVV10 is usually too narrow, so it needn't be nearer the real one than the gap without."], "structure": {"cell": {"a": 6.918, "b": 7.445, "c": 8.442, "alpha": 78.51, "beta": 89.6, "gamma": 73.55}, "sites": [["N", "1a", 0, 0, 0], ["N", "1a", 0.0538, 0.9603, 0.4811], ["N", "1a", 0.5386, 0.5809, 0.5087], ["N", "1a", 0.6059, 0.5425, 0.0115], ["H", "1a", 0.0036, 0.0617, 0.5496], ["H", "1a", 0.1119, 0.8913, 0.0681], ["H", "1a", 0.078, 0.8241, 0.5486], ["H", "1a", 0.0526, 0.1148, 0.9521], ["H", "1a", 0.1369, 0.4602, 0.9724], ["H", "1a", 0.186, 0.9752, 0.4317], ["H", "1a", 0.4032, 0.574, 0.5564], ["H", "1a", 0.49, 0.6498, 0.9467], ["H", "1a", 0.5189, 0.7105, 0.4314], ["H", "1a", 0.5527, 0.431, 0.0685], ["H", "1a", 0.5905, 0.4674, 0.4527], ["H", "1a", 0.6421, 0.5673, 0.6011], ["H", "1a", 0.6707, 0.5934, 0.0952], ["H", "1a", 0.7112, 0.4995, 0.9295], ["H", "1a", 0.7852, 0.7782, 0.7432], ["H", "1a", 0.9441, -0.0481, 0.9095], ["H", "1a", 0.8855, 0.0399, 0.0762], ["H", "1a", 0.9456, 0.9833, 0.3897], ["Te", "1a", 0.1227, 0.466, 0.2585], ["Te", "1a", 0.4934, 0.0675, 0.7419], ["S", "1a", 0.033, 0.4314, 0.6906], ["S", "1a", 0.5543, 0.1201, 0.3209], ["O", "1a", -0.0082, 0.3098, 0.5862], ["O", "1a", 0.1476, 0.5583, 0.6062], ["O", "1a", 0.1508, 0.309, 0.8412], ["O", "1a", 0.1184, 0.5645, 0.0329], ["O", "1a", 0.427, 0.2765, 0.1879], ["O", "1a", 0.4381, 0.9871, 0.3868], ["O", "1a", 0.5992, 0.2126, 0.4515], ["O", "1a", 0.7394, 0.0252, 0.2515], ["O", "1a", 0.7663, 0.9143, 0.7502], ["O", "1a", 0.8388, 0.5513, 0.7401], ["F", "1a", -0.0028, 0.2805, 0.1959], ["F", "1a", 0.2142, 0.7033, 0.2568], ["F", "1a", 0.4136, 0.824, 0.7423], ["F", "1a", 0.4759, 0.9821, 0.9672], ["F", "1a", 0.6161, 0.2487, 0.8084], ["F", "1a", 0.8458, 0.6253, 0.2564]], "relaxed_in": "r²SCAN+rVV10", "before_relaxation": {"source": "a calculated one from the Materials Project", "space_group": "P1", "cell": {"a": 7.123, "b": 7.608, "c": 8.821, "alpha": 78.46, "beta": 86.99, "gamma": 72.47}, "sites": [["N", "1a", 0, 0, 0], ["N", "1a", 0.0666, 0.9792, 0.4925], ["N", "1a", 0.5253, 0.5731, 0.5275], ["N", "1a", 0.6029, 0.5381, 0.0226], ["H", "1a", 0.0174, 0.0886, 0.552], ["H", "1a", 0.0783, 0.8624, 0.0436], ["H", "1a", 0.0811, 0.8501, 0.565], ["H", "1a", 0.093, 0.08, 0.9601], ["H", "1a", 0.1445, 0.4616, 0.969], ["H", "1a", 0.2024, 0.9822, 0.4446], ["H", "1a", 0.3899, 0.5817, 0.5807], ["H", "1a", 0.4808, 0.6455, 0.9777], ["H", "1a", 0.5156, 0.6962, 0.4481], ["H", "1a", 0.5582, 0.4224, 0.0775], ["H", "1a", 0.5618, 0.4564, 0.4756], ["H", "1a", 0.6332, 0.5549, 0.6085], ["H", "1a", 0.6734, 0.5799, 0.1021], ["H", "1a", 0.6972, 0.5085, 0.9306], ["H", "1a", 0.7799, 0.7816, 0.7547], ["H", "1a", 0.9084, 0.0036, 0.9117], ["H", "1a", 0.916, 0.0536, 0.0894], ["H", "1a", 0.9646, 0.998, 0.4058], ["Te", "1a", 0.1224, 0.4641, 0.253], ["Te", "1a", 0.4891, 0.0722, 0.7518], ["S", "1a", 0.0263, 0.4501, 0.6933], ["S", "1a", 0.5633, 0.1175, 0.3398], ["O", "1a", 0.0027, 0.3345, 0.5835], ["O", "1a", 0.1313, 0.5868, 0.6226], ["O", "1a", 0.1402, 0.3232, 0.8339], ["O", "1a", 0.1461, 0.5551, 0.035], ["O", "1a", 0.443, 0.2712, 0.2111], ["O", "1a", 0.4581, 0.9766, 0.3954], ["O", "1a", 0.5848, 0.2094, 0.4714], ["O", "1a", 0.7575, 0.0338, 0.2766], ["O", "1a", 0.7597, 0.9159, 0.7665], ["O", "1a", 0.8257, 0.5562, 0.7463], ["F", "1a", 0.0122, 0.2759, 0.1918], ["F", "1a", 0.2063, 0.6953, 0.2582], ["F", "1a", 0.4055, 0.8379, 0.7505], ["F", "1a", 0.4474, 0.9986, 0.9709], ["F", "1a", 0.607, 0.253, 0.8136], ["F", "1a", 0.843, 0.6207, 0.2444]]}}, "values": {"formation_energy_eV_per_atom": -1.189, "energy_above_hull_meV_per_atom": 0, "cohesive_energy_eV_per_atom": 3.72, "band_gap_eV": 5.07, "gap_is_direct": true, "least_direct_gap_eV": 5.07, "density_g_per_cm3": 2.72, "volume_Å3_per_atom": 9.72, "magnetic_order": "none", "formation_energy_with_spin_orbit_eV_per_atom": -1.186, "band_gap_with_spin_orbit_eV": 4.96, "least_direct_gap_with_spin_orbit_eV": 4.96, "dimensions_of_bonding": 0, "is_polar": true, "nearest_neighbours_Å": {"H–O": 0.99, "N–H": 1.02, "S–O": 1.46, "H–F": 1.89, "Te–F": 1.9, "Te–O": 1.9}, "neighbours": {"N1, N2, N3 and N4": "4 H at 1.02 to 1.03 Å", "H1, H3, H4, H6, H7, H9, H10, H11, H12, H14, H16, H17 and H18": "1 N at 1.02 to 1.03 Å, facing 1 O at 1.77 to 1.94 Å (N–H···O 146 to 173°)", "H2, H8 and H13": "1 N at 1.02 to 1.03 Å, facing 1 F at 1.89 to 1.92 Å (N–H···F 144 to 165°)", "H5 and H15": "1 O at 0.99 to 1.00 Å, facing 1 O at 1.63 to 1.71 Å (O–H···O 171 to 174°)", "Te1": "2 O at 1.90 and 2.33 Å and 3 F (1 at 1.95, 1 at 1.98 and 1 at 2.04 Å)", "Te2": "3 F (1 at 1.90, 1 at 1.95 and 1 at 2.04 Å) and 1 O at 1.90 Å", "S1 and S2": "4 O at 1.46 to 1.52 Å", "O1, O2, O3, O6, O7, O8 and O10": "1 S at 1.46 to 1.50 Å", "O4 and O9": "1 H at 0.99 to 1.00 Å and 1 Te at 1.90 Å", "O5": "1 S at 1.52 Å and 1 Te at 2.33 Å (S–O–Te 117°)", "F1, F4 and F5": "1 Te at 1.90 to 1.98 Å", "F2, F3 and F6": "1 H at 1.89 to 1.92 Å (bonded to another atom) and 1 Te at 1.95 to 2.04 Å"}, "lowest_mixture_of_other_formulas": [{"formula": "(NH4)2SO4", "space_group": "Pna2_1", "share_of_atoms": 0.714, "formation_energy_eV_per_atom": -0.92, "structure_is_from": "the Materials Project"}, {"formula": "H2Te2O3F4", "space_group": "Fdd2", "share_of_atoms": 0.15, "formation_energy_eV_per_atom": -1.662, "structure_is_from": "the Materials Project"}, {"formula": "TeF4", "space_group": "P2_12_12_1", "share_of_atoms": 0.102, "formation_energy_eV_per_atom": -2.272, "structure_is_from": "the Materials Project"}, {"formula": "(H3O)F", "space_group": "Pnma", "share_of_atoms": 0.034, "formation_energy_eV_per_atom": -1.363, "structure_is_from": "the Materials Project"}], "energy_above_that_mixture_meV_per_atom": -5}, "notes_on_the_results": {"notes": ["DFT reaches this structure both by itself and after a learned potential has taken the relaxation's first steps. No distortion of lower symmetry was looked for, except any that an order of spins or orbitals brings, so the crystal may be unstable against one.", "Through its 2 O and 3 F, Te1 shares a corner with 1 S. Through its 1 O and 3 F, Te2 shares no corner. Through its 4 O, S1 shares no corner. Through its 4 O, S2 shares a corner with 1 Te. That count leaves out N.", "The strongest bonds, judged by their lengths, form separate HTeSO₅F₃, HTeOF₃, NH₄ and SO₄ groups, and the shortest contact between those is H–O at 1.63 Å. Between atoms other than H it is O–O at 2.62 Å.", "The formation energy is relative to N₂ molecules, H₂ molecules, trigonal Te, orthorhombic S₈, O₂ molecules and F₂ molecules.", "No moments survive from a start with parallel spins.", "The band gap is direct, at a point near k = (−0.21, 0.27, 0.47). The conduction bands are as low at the zone-boundary point k = (0, 0.5, 0.5), to within 0.01 eV. Here k is in the reciprocal axes of the conventional cell."]}, "run_times": {"relaxation_and_ground_state": ["The learned potential PET-MAD, first guess at the structure, which DFT may not use (42 atoms): 25 s on 4 vCPUs (AMD EPYC).", "r²SCAN+rVV10 single point, 3 runs (42 atoms): from 11 s (18 k-points) to 21 s (24 k-points, spin-polarised) on 16 vCPUs (AMD EPYC), summing to 49 s.", "r²SCAN+rVV10 relaxation, 4 runs (42 atoms): from 13 s (18 k-points, 4 steps) to 49 s (24 k-points, 14 steps) on 16 vCPUs, summing to 2.1 min.", "r²SCAN+rVV10 single point with band energies, 2 runs (42 atoms, 24 k-points): 27 s (bands at 44 k-points) and 51 s (bands at 105 k-points) on 16 vCPUs (AMD EPYC).", "r²SCAN+rVV10+SOC single point with band energies, 2 runs (42 atoms, 18 k-points): 29 s (bands at 13 k-points) and 29 s (with a search for the band edges over many further k-points) on 16 vCPUs (AMD EPYC).", "Together these used 85 vCPU-minutes."]}}